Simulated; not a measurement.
{"property": "formation energy and charge levels of a defect in a 2D semiconductor or insulator", "host": "monolayer MoTe₂ (2H)", "formula": "MoTe2", "defect": "Ge on a site of Te", "symbol": "Ge_Te", "series": ["Atoms on a site of Te, in monolayer MoTe₂, with what is put in changing", "Monolayers with Ge on the site of an anion, with the host changing"], "method": "Plane-wave PAW DFT in our DFT code, on a free-standing monolayer that repeats only in its plane, with no symmetry and no vibrations. r²SCAN+rVV10 made 71 rough relaxations in a cell of 36 sites at one k-point, from different sites, remade bonds, random moves and net spins, and from the lowest neutral shapes among 120 relaxations in the learned potential PET-MAD and in another. r²SCAN+rVV10 relaxed the lowest few at each charge in the main cell of 108 sites at Γ, and HSE06, which has no dispersion here, relaxed the lowest few of those, and each charge's shape at the next. r²SCAN+rVV10 also tried HSE06's lowest. rev-vdW-DF2 relaxed only r²SCAN+rVV10's lowest, or failing that HSE06's. Each of these three functionals has its own lattice, which is held. Forces were brought under 0.025 eV/Å. The charges from −2 to +2 were tried. The screened hybrid is a single point on HSE06's structure. It is r²SCAN with a share of exact exchange that follows the sheet's calculated screening, from 5% at short range to 100% at long range. Spin–orbit coupling is only in the values that name it, which are single points with any moment along the normal. Each listed charge's lowest state in the main cell was tested by our DFT code's search for lower electronic states. A charged cell is corrected to a lone defect by our own form of the dielectric-slab correction (after Komsa and others, Phys. Rev. X 4, 031044), with r²SCAN+rVV10's static polarisabilities and the far atoms' potentials.", "lab_check_and_known_error": "This kind missed its lab check for levels, sites and ionisation energies, and passed it for the type of doping. The levels were measured by tunnelling in Mo and W dichalcogenides on substrates, while these sheets are free, and are themselves uncertain by 0.1 to 0.35 eV. With spin–orbit shifts added, HSE06's one-electron levels missed 21 measured depths by 0.30 eV on average (14% of the gap, against a mark of 10%), mostly by being shallower, and ordered 87% of clearly different pairs rightly. Its charge transition levels missed 12 by 0.29 eV (15%), the screened hybrid's by 0.27 (14%), and both ordered only 55% rightly. HSE06 had the measured type of doping in 24 of 26 cases, and the site, shape or spin in 10 of 14, some of them measured on thicker crystals, and two hosts' ionisation energies missed by 3% on average. Before doubtful measurements were set aside those were 25 of 29, 10 of 15 and, for three hosts, 6%. No formation energy was checked against a measurement. In r²SCAN+rVV10, and mostly in Mo and W dichalcogenides, a cell about twice as large moved formation energies and levels by 0.02 eV on average (under 1% of the mean energy or gap), though a shallow carrier's can move by 0.2. In that functional VASP repeated 49 formation energies to 0.02 eV on average (0.7% of their mean size), and 99 levels to under 0.01 eV (0.3% of the gap). In 59 cases from across this kind, a search with three times the starts found an HSE06 state that was over 0.1 eV lower (4% of a typical gap) at 10 of 195 charges, by up to 0.85 eV, though at none in a Mo or W dichalcogenide.", "definitions": "A defect counts as named while its guests stay near their sites and no other atom leaves its own by most of a bond. Other defects of the same atoms, such as swaps, weren't searched in full. Charge transition levels are thermodynamic, between the lowest shapes and spins found at each charge, and include the weakly screened energy of charging a sheet in vacuum. Of the band gaps, only the screened hybrid's and G₀W₀'s have that energy too, so a level just beyond another method's edge (a negative depth) can be inside a free sheet's gap. The screened hybrid's depths can be a few tenths of an eV too large, as its gap is mostly wider than G₀W₀'s and lacks spin–orbit coupling. A substrate or a dielectric would narrow the gap, and make donors and acceptors shallower. A carrier spreads over the cell if its mean weight on the outer half of the atoms is over 60% of that on all. A charge that is only such a carrier isn't counted, and a method that doesn't hold a charge has no value for its levels. A defect that is positive at mid-gap acts as a donor, and one that is negative as an acceptor, while a neutral one may still be a deep trap. There two charges are given where a level lies within 0.1 eV, and a neutral defect's spread carrier counts as given up. The screening length is 2π times the in-plane polarisability. One-electron levels are Kohn–Sham eigenvalues above that method's valence band, aligned by the far atoms with no charge correction. They're among the ten bands on either side of the last filled one, less those that spread over the cell. Without spin or spin–orbit coupling each holds two electrons. HSE06's solid reservoirs have r²SCAN+rVV10's cells, which are scaled to its own minimum unless they hold layers, chains or molecules. In a limit that is rich in one of the host's elements, the monolayer sets the other's, and no further compound is considered. A method in which the monolayer is unstable against its elements has no such limits. Heights count from the bent sheet, and nearest atoms are in Å from the defect's middle, with z along the normal. Moments are Hirshfeld's. A small v is a vacancy.", "notes": ["At the charge +2, r²SCAN+rVV10 didn't hold a further hole at the defect.", "In the screened hybrid the charge +1 is stable over less than 0.15 eV, which is within the method's error."], "host_values": {"lattice_constants_Å": {"HSE06": [3.512], "r²SCAN+rVV10": [3.54], "rev-vdW-DF2": [3.538]}, "bonds_in_HSE06_Å": {"Mo–Te": [2.7]}, "band_gap_eV": {"HSE06": 1.57, "screened hybrid": 1.9, "r²SCAN+rVV10": 1.17, "rev-vdW-DF2": 1.11, "r²SCAN+rVV10 with spin–orbit coupling": 1.04, "G₀W₀ from r²SCAN, on HSE06's structure": 1.67}, "valence_band_from_the_vacuum_eV": {"HSE06": -5.22, "screened hybrid": -5.4, "r²SCAN+rVV10": -5.08, "rev-vdW-DF2": -5.08, "r²SCAN+rVV10 with spin–orbit coupling": -4.95}, "static_screening_length_in_r²SCAN+rVV10_Å": 67.6, "carriers_trapped_by_the_perfect_sheet": {"about": "In the same cells and methods, the sheet with no defect was searched for a pair of holes or of electrons that traps itself, from joined atoms and broken bonds, and in HSE06 for a single carrier, from a few distortions. A positive depth means that they are lower trapped than in the band, and a negative one that the state is metastable. No barrier to trapping was calculated, and none of this was checked against a measurement.", "states": [{"carriers": "an electron", "structure_in_HSE06": "No bond is made or broken. The largest moment is 0.78 μB, on Mo.", "transition": "(0/-1)", "below_the_conduction_band_eV": {"HSE06": -0.06, "screened hybrid": 0.02}}, {"carriers": "two electrons", "structure_in_HSE06": "No bond is made or broken. The largest moment is 0.80 μB, on Mo.", "transition": "(0/-2)", "below_the_conduction_band_eV": {"HSE06": -0.33, "screened hybrid": -0.24}}]}, "formation_energy_eV_per_formula_unit": {"HSE06": -1.0, "r²SCAN+rVV10": -0.66, "rev-vdW-DF2": -0.53}}, "formation_energy_when_neutral_eV": {"from diamond-structure Ge and solid Te (P3_121)": {"HSE06": 1.66, "r²SCAN+rVV10": 1.64, "rev-vdW-DF2": 1.47}, "on the two limits": "They are lower bounds, since a guest's own compounds with the host's elements may form first, which can raise them by several eV.", "Mo-rich, with Ge from diamond-structure Ge": {"HSE06": 1.16, "r²SCAN+rVV10": 1.3, "rev-vdW-DF2": 1.21}, "Te-rich, with Ge from diamond-structure Ge": {"HSE06": 1.66, "r²SCAN+rVV10": 1.64, "rev-vdW-DF2": 1.47}}, "charge_with_the_Fermi_level_at_mid_gap": {"HSE06": "0", "screened hybrid": "0", "r²SCAN+rVV10": "0", "rev-vdW-DF2": "0"}, "charges_stable_within_the_gap": {"HSE06": [0, -1], "screened hybrid": [1, 0, -1]}, "charge_transition_levels": [{"transition": "(+1/0)", "from_the_vacuum_eV": {"HSE06": -5.36, "screened hybrid": -5.29}, "above_the_valence_band_eV": {"HSE06": -0.14, "screened hybrid": 0.11}, "below_the_conduction_band_eV": {"HSE06": 1.71, "screened hybrid": 1.8}}, {"transition": "(0/-1)", "from_the_vacuum_eV": {"HSE06": -4.0, "screened hybrid": -4.05, "r²SCAN+rVV10": -4.05, "rev-vdW-DF2": -4.08, "r²SCAN+rVV10 with spin–orbit coupling": -4.04}, "above_the_valence_band_eV": {"HSE06": 1.21, "screened hybrid": 1.34, "r²SCAN+rVV10": 1.02, "rev-vdW-DF2": 1.0, "r²SCAN+rVV10 with spin–orbit coupling": 0.9}, "below_the_conduction_band_eV": {"HSE06": 0.36, "screened hybrid": 0.56, "r²SCAN+rVV10": 0.15, "rev-vdW-DF2": 0.1, "r²SCAN+rVV10 with spin–orbit coupling": 0.14}}, {"transition": "(-1/-2)", "from_the_vacuum_eV": {"HSE06": -3.36, "screened hybrid": -3.36, "r²SCAN+rVV10": -3.41, "rev-vdW-DF2": -3.56, "r²SCAN+rVV10 with spin–orbit coupling": -3.4}, "above_the_valence_band_eV": {"HSE06": 1.85, "screened hybrid": 2.04, "r²SCAN+rVV10": 1.67, "rev-vdW-DF2": 1.52, "r²SCAN+rVV10 with spin–orbit coupling": 1.55}, "below_the_conduction_band_eV": {"HSE06": -0.28, "screened hybrid": -0.13, "r²SCAN+rVV10": -0.5, "rev-vdW-DF2": -0.42, "r²SCAN+rVV10 with spin–orbit coupling": -0.51}, "notes_on_the_results": {"caution": ["In HSE06 and the screened hybrid the perfect sheet's own level for trapped electrons is deeper than this one or within 0.2 eV of it, so in this step the defect holds them little better, if at all."]}}], "agreement_of_the_methods": "HSE06, r²SCAN+rVV10 and rev-vdW-DF2 agree on the sign of the formation energy from the elements, and span 0.19 eV, or 11% of the largest. HSE06, screened hybrid, r²SCAN+rVV10 and rev-vdW-DF2 agree on its charge at mid-gap. From the vacuum, the 2 functionals' (+1/0) levels span 0.07 eV, or 4% of HSE06's gap. From the vacuum, the 4 functionals' (0/-1) levels span 0.08 eV, or 5% of HSE06's gap. From the vacuum, the 4 functionals' (-1/-2) levels span 0.20 eV, or 13% of HSE06's gap.", "states": [{"charge": 1, "method": "HSE06", "net_spin_μB": 1, "structure": "One Ge lies 0.73 Å inwards from a site of Te, with 3 Mo at 2.49 Å and 1 Te at 2.74 Å.", "largest_moments_μB": ["Mo 0.20", "Mo 0.19", "Mo 0.19", "Mo 0.11", "Mo 0.10", "Mo 0.06"], "Bader_charges_e": ["Ge -0.00"], "one_electron_levels_in_the_gap_eV": {"HSE06": ["1.37: up, empty, 74% on Mo, 24% on Te", "1.47 (×2): up, empty, 62% on Mo, 22% on Te, 16% on Ge", "1.55: up, empty, 70% on Mo, 29% on Te", "0.27: down, empty, 72% on Mo, 26% on Te", "1.51: down, empty, 51% on Mo, 25% on Ge, 25% on Te"]}, "charge_correction_eV": 0.65, "nearest_atoms": ["Ge 0.00 0.00 1.02", "Mo 0.03 -2.23 -0.08", "Mo -1.92 1.14 -0.08", "Mo 1.93 1.12 -0.08", "Te 0.01 0.00 -1.71", "Te -1.75 3.04 1.80", "Te -3.51 0.00 1.77", "Te 1.75 3.04 1.78", "Te 1.75 -3.04 1.80", "Te 3.50 0.00 1.78", "Te -1.75 -3.04 1.77", "Mo 3.43 -2.00 -0.04", "Mo -0.02 3.98 -0.04", "Mo -3.49 -2.01 -0.03"]}, {"charge": 0, "method": "HSE06", "net_spin_μB": 0, "structure": "One Ge lies 0.73 Å inwards from a site of Te, with 3 Mo at 2.49 Å and 1 Te at 2.73 Å.", "Bader_charges_e": ["Ge +0.01"], "one_electron_levels_in_the_gap_eV": {"HSE06": ["1.55: empty, 43% on Mo, 30% on Ge, 27% on Te"], "r²SCAN+rVV10 with spin–orbit coupling": []}, "nearest_atoms": ["Ge 0.00 0.00 1.02", "Mo 0.00 -2.23 -0.08", "Mo -1.93 1.11 -0.08", "Mo 1.93 1.11 -0.08", "Te 0.00 0.00 -1.71", "Te -1.75 3.04 1.78", "Te -3.50 0.00 1.78", "Te 3.50 0.00 1.78", "Te 1.75 3.04 1.78", "Te -1.75 -3.03 1.78", "Te 1.75 -3.03 1.78", "Mo 3.45 -1.99 -0.04", "Mo -3.45 -1.99 -0.04", "Mo 0.00 3.98 -0.04"]}, {"charge": -1, "method": "HSE06", "net_spin_μB": 1, "structure": "One Ge lies 0.35 Å inwards from a site of Te, with 3 Mo at 2.54 Å.", "largest_moments_μB": ["Ge 0.47", "Mo 0.11", "Mo 0.11", "Mo 0.11", "Mo -0.06", "Mo -0.06", "Mo -0.06"], "Bader_charges_e": ["Ge -0.11"], "one_electron_levels_in_the_gap_eV": {"HSE06": ["0.28: up, filled, 38% on Ge, 38% on Mo, 24% on Te", "0.11 (×2): down, filled, 73% on Mo, 24% on Te", "1.48: down, empty, 42% on Mo, 33% on Ge, 25% on Te"], "r²SCAN+rVV10 with spin–orbit coupling": ["0.10: filled", "0.23: filled", "1.03: empty"]}, "charge_correction_eV": 0.65, "nearest_atoms": ["Ge 0.00 0.00 1.40", "Mo 0.00 -2.06 -0.09", "Mo -1.79 1.03 -0.09", "Mo 1.79 1.03 -0.09", "Te 0.00 0.00 -1.84", "Te 3.47 0.00 1.75", "Te -1.74 -3.00 1.75", "Te -1.73 3.00 1.75", "Te 1.73 -3.00 1.75", "Te 1.73 3.00 1.75", "Te -3.47 0.00 1.75"], "next_states_found": [{"higher_by_eV": {"HSE06": 0.21}, "net_spin_μB": 1, "structure": "One Ge lies 0.77 Å inwards and 0.08 Å sideways from a site of Te, with 3 Mo at 2.50 (×2) and 2.52 Å and 1 Te at 2.67 Å. Its moments are opposed (a broken-symmetry state), so this isn't a true gap between multiplets."}]}, {"charge": -2, "method": "HSE06", "net_spin_μB": 0, "structure": "One Ge lies 0.08 Å inwards from a site of Te, with 3 Mo at 2.64 Å.", "Bader_charges_e": ["Ge -0.17"], "one_electron_levels_in_the_gap_eV": {"HSE06": ["0.32 (×2): filled, 60% on Mo, 29% on Te, 11% on Ge", "0.58: filled, 41% on Ge, 38% on Mo, 20% on Te"], "r²SCAN+rVV10 with spin–orbit coupling": ["0.18 (×2): filled", "0.24 (×2): filled", "0.49 (×2): filled"]}, "charge_correction_eV": 2.66, "nearest_atoms": ["Ge 0.00 0.00 1.65", "Mo 0.00 -1.97 -0.11", "Mo -1.70 0.98 -0.11", "Mo 1.71 0.98 -0.11", "Te 1.71 -2.97 1.72", "Te -3.43 0.00 1.72", "Te -1.72 2.97 1.72", "Te 3.43 0.00 1.72", "Te 1.72 2.97 1.72", "Te -1.71 -2.97 1.72", "Te 0.00 0.00 -1.94"]}], "lowest_neutral_shapes_of_the_search": [{"method": "r²SCAN+rVV10, roughly, in the small cell", "above_the_lowest_eV": 0.0, "net_spin_μB": 0, "structure": "One Ge lies 0.73 Å inwards from a site of Te, with 3 Mo at 2.49 Å and 1 Te at 2.73 Å."}, {"method": "r²SCAN+rVV10, roughly, in the small cell", "above_the_lowest_eV": 2.04, "net_spin_μB": 0, "structure": "One Mo lies 0.05 Å from the sheet's middle plane, in a hollow, with 2 Mo at 2.62 Å and 6 Te at 2.68 (×2), 2.70 (×2), 2.87 and 2.90 Å. One Ge lies 0.49 Å inwards from a site of Te, with 2 Mo at 2.61 Å and 1 Te at 2.71 Å. A site of Mo is empty, and around it Te–Te is 3.55 (×2), 3.62 (×2), 3.71 and 3.87 Å, against 3.54 and 3.59 Å in the perfect sheet. Those two sites are 2.71 Å apart. Of the host's atoms, these have drawn together: Mo–Mo from 3.54 to 3.19 Å (×2)."}], "run_times": ["r²SCAN+rVV10 single point in our DFT code (36 atoms): 14 s on 4 vCPUs (AMD EPYC).", "r²SCAN+rVV10 rough relaxations of the search, up to eight in turn, in our DFT code, 18 runs (36 atoms): 33 to 1,190 s each on 4 vCPUs (AMD EPYC, Intel Xeon).", "relaxations with a learned potential, and not DFT (36 atoms): 6 s on one shared H100.", "relaxations with the learned potential PET-MAD, and not DFT (36 atoms): 101 s on 16 vCPUs (AMD EPYC).", "r²SCAN+rVV10 single point in our DFT code, 5 runs (108 atoms): 43 to 158 s each on 16 vCPUs (AMD EPYC).", "r²SCAN+rVV10 relaxation in our DFT code, 8 runs (108 atoms): 75 to 285 s each on 16 vCPUs (AMD EPYC).", "HSE06 single point in our DFT code (108 atoms): 14 s on one H100.", "HSE06 relaxation in our DFT code, 7 runs (108 atoms): 12 to 29 s each on one H200.", "HSE06 relaxation in our DFT code (108 atoms): 22 s on one H100.", "HSE06 search for a lower electronic state in our DFT code (108 atoms): 51 s on one H100.", "screened hybrid single point in our DFT code (108 atoms): 31 s on one H200.", "screened hybrid single point with a search for a lower electronic state in our DFT code (108 atoms): 154 s on one H100.", "rev-vdW-DF2 single point in our DFT code (108 atoms): 26 s on 16 vCPUs (AMD EPYC).", "rev-vdW-DF2 relaxation with a search for a lower electronic state in our DFT code, 4 runs (108 atoms): 97 to 420 s each on 16 vCPUs (AMD EPYC, Intel Xeon).", "HSE06 search for a lower electronic state in our DFT code, 3 runs (108 atoms): 51 to 74 s each on one H200.", "r²SCAN+rVV10 search for a lower electronic state in our DFT code, 3 runs (108 atoms): 289 to 612 s each on 16 vCPUs (AMD EPYC).", "screened hybrid single point with a search for a lower electronic state in our DFT code, 3 runs (108 atoms): 46 to 120 s each on one H200.", "r²SCAN+rVV10 spin–orbit single point in our DFT code (108 atoms): 15 s on one H200.", "r²SCAN+rVV10 spin–orbit single point with a search for a lower electronic state in our DFT code, 3 runs (108 atoms): 21 to 38 s each on one H200."]}